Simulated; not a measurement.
{"formula": "Cr4InGeN2", "space_group": "P-6m2", "property": "altermagnetism and spin splitting", "method": {"name": "r²SCAN", "program": "dft", "known_error": "Its classing of a given order agreed with a second analysis for all 137 antiferromagnets in our tests, and r²SCAN overstated the largest splitting by 40% in the one metal that we set against photoemission (Yang et al., arXiv:2405.12575)."}, "notes": ["The remaining notes are on the crystal's structure and ground state.", "r²SCAN can give a metal moments that are too large, or that the real one lacks, and can choose the wrong order.", "r²SCAN's large moments on Cr made several metals' volumes over 5% too large in our tests.", "r²SCAN puts the magnetic metals Cr, Fe and Co too low in energy beside many of their compounds, so this crystal's energy above the hull may be too high."], "structure": {"cell": {"a": 3.044, "c": 12.713}, "sites": [["Cr", "2g", 0, 0, 0.3467], ["Cr", "2h", "1/3", "2/3", 0.1853], ["In", "1a", 0, 0, 0], ["Ge", "1d", "1/3", "2/3", 0.5], ["N", "2i", "2/3", "1/3", 0.2555]], "relaxed_in": "r²SCAN", "starting_structure": "a calculated one from the Open Quantum Materials Database"}, "values": {"is_altermagnet": true, "largest_spin_moment_within_a_sphere_μB": 2.65, "wave_type": "g", "mean_splitting_in_the_top_1_eV_of_filled_states_eV": 0.011, "mean_splitting_in_the_bottom_1_eV_of_empty_states_eV": 0.016, "largest_splitting_in_those_filled_states_eV": 0.093, "largest_spin_polarisation_of_a_current_percent": 0, "is_clearly_below_other_sorts_of_order": false, "best_other_order_less_best_altermagnet_meV_per_magnetic_atom": 0.7}, "ground_state": {"method": "r²SCAN", "program": "dft", "energy_above_hull_meV_per_atom": 88, "magnetic_order": "antiferromagnetic"}, "notes_on_the_results": {"notes": ["In the calculated order, spins are opposed in all of the Cr1–Cr2 pairs at 2.70 Å and in none of the Cr1–Cr1 pairs at 3.04 Å. An element's sites are numbered as they come in the structure. The real crystal's pattern can be another.", "It is an altermagnet, of g-wave type. No translation or inversion takes one spin's atoms to the other's, but a sixfold rotoinversion does. So the two spins' bands are split, with a sign that changes across four surfaces through Γ. Of the orders that were searched, the best that isn't an altermagnet lies within 4 meV per Cr of it, which is too close to rank. The two oppose about the same shares of the near pairs of spins, so a list of orders by those shares may show them as one. An order that alternates from cell to cell is no altermagnet. For each of the 3 distinct ways to double the cell, the one that is most like this order was also run, with no atom moved from this order's own relaxed structure. The lowest of those, which alternates across the (001) planes, lies within 4 meV per Cr of it, which is too close to rank. The energy that is given for the best other order counts the lowest of the doubled cells too.", "The splittings leave out spin–orbit coupling, and are between each band and the same band of the other spin at its k-point. A mean splitting is over a mesh of 1,009 k-points that is skewed to keep off the planes where symmetry allows no splitting. The largest splitting found in the top 1 eV of the filled states is 0.093 eV, between −1.03 and −0.94 eV from the Fermi level, at a point near k = (0.34, 0.24, 0.28). Bands are paired in order of energy, which understates a splitting where they cross. By its symmetry, a current is unpolarised in every direction. Here k is in the reciprocal axes of the conventional cell."]}, "run_times": {"this_property": ["r²SCAN single point with band energies (8 atoms, 1,024 k-points, bands at 504 k-points, spin-polarised): 41 s on 16 vCPUs (Intel Xeon).", "r²SCAN single point, 2 runs (spin-polarised): 32 s (8 atoms, 576 k-points) and 39 s (16 atoms, 288 k-points) on 4 vCPUs (Intel Xeon).", "r²SCAN single point, 2 runs (16 atoms, 288 k-points, spin-polarised): 22 to 32 s each on 16 vCPUs (Intel Xeon).", "Together these used 30 vCPU-minutes."]}}